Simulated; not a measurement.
{"property": "capture of carriers at a defect's level", "host": "Hf₀.₅Zr₀.₅O₂ in hafnia's polar orthorhombic form, with Hf and Zr in alternate (001) planes", "formula": "HfZrO4", "space_group": "Pc", "defect": "W on a site of Hf next to an interstitial H", "symbol": "W_Hf–H_i", "level": "(+2/+1)", "method": "Every value is calculated by DFT, and not measured, in our plane-wave PAW DFT code. Each is under its method's name: the screened hybrid HSE06; DD-r²SCAN, which is r²SCAN with a share of 1/ε∞ = 0.205 of unscreened exact exchange; the middle-range hybrid HISS; or plain r²SCAN, whose gap is too narrow. The cell has 144 sites, on r²SCAN's lattice, with one mean-value k-point and smooth cutoffs centred on 510 eV (HSE06 and HISS) and 540 eV (DD-r²SCAN and r²SCAN). Each charge's start came from a search of many sites, shapes and spins in r²SCAN and HSE06, on an earlier build. HSE06 relaxed those starts. To find two states that a downhill path joins, one charge's structure is then given the other charge and relaxed. Each method relaxed both states at those spins, and followed each along the line through the minima, with closed shells kept unpolarised. Lower electronic states were searched for at both minima's structures, and not at the other points. The points take a looser SCF tolerance than the default, which moved a test's energy by under 0.2 meV. Where the carrier leaves its orbital on the defect, the difference of the two curves is extended as a straight line. Levels have Kumagai and Oba's correction (Phys. Rev. B 89, 195205), and count from that method's own band edges. The ions beyond the cell are added, as a second vibration that a point charge displaces, to the relaxation energies, Huang–Rhys factors, light, barriers and cross-sections. Cross-sections follow Alkauskas, Yan and Van de Walle (Phys. Rev. B 90, 075202), on each method's anharmonic curves. All take HSE06's electron–phonon coupling with the bands within 26 meV of the edge, uncorrected for the cell's charge, and a point charge's Sommerfeld factor at HSE06's harmonic mean mass. That analysis is by our own code. There is no spin–orbit coupling, dispersion term, vibrational entropy or narrowing of the gap by vibrations.", "lab_check": {"result": "This kind missed most of the marks that were set before it was compared with measurements. Only its levels passed. The figures are HSE06's, mostly for Si, Ge and GaN, and no gate oxide or silicon nitride was checked.", "levels": "Passed in HSE06 and DD-r²SCAN, and missed in the other two. 55 of 57 were found, and missed by 0.13 eV on average (10% of the gap), and by up to 0.67. DD-r²SCAN's missed by 0.13, HISS's by 0.18 and r²SCAN's by 0.28. Differences within a host missed by 0.14 eV, which is 90% of their mean size, though those over 0.2 eV had the right sign in 93% of pairs. The only three in oxides (Ga₂O₃ and ZnO) were all about 0.4 eV too shallow (34 to 71% of their depth). HSE06's gaps of GaN and AlN are 8% too narrow, and the other hybrids' 5 to 16% too wide. Oxides' gaps may be further off.", "relaxation_energies": "Missed. 20 were too large by 0.17 eV on average (53% of the measured mean), as an offset and not a factor, and the other hybrids' were larger still. In GaN about 0.07 eV of that comes from how the measured ones are defined. Changes within a host were good to 28%, and those over 0.1 eV had the right sign in 96% of pairs. Ten phonon energies were 37% too low, largely as they leave out the ions beyond the cell.", "light": "Missed. All 16 energies were too low, by 0.45 eV on average (17%; DD-r²SCAN's missed by 12% and HISS's by 11%) and by up to 1.3 in ZnO, though changes over 0.2 eV within a host all had the right sign. Ten widths in GaN were within 11% on average, but their order was unreliable.", "cross_sections": "Missed badly. 30 of 44 got a value. The 16 that release under three times their relaxation energy were off by a median factor of 10, and by up to 10⁵. The other 14 were off by a median factor of about 6,000, and by up to 10¹⁰ or more, nearly all too low, as were all 7 at attractive centres.", "barriers": "Missed. The cross-sections' own had a value for only 11, which missed by 0.02 eV on average, or as much as their size. Of the 16 classical barriers on the curves, 8 were under 0.1 eV, and the rest were 0.12 to 2.3 eV. So a high barrier or a small cross-section here doesn't show that the real capture is slow."}, "known_error": "A random sample, of 69 levels of 25 defects, was repeated in HSE06 in a cell about twice as large, at one k-point. In gaps over 2 eV the levels moved by 0.3% of the gap on average, the relaxation energies by 1.5% of their mean and the barriers by 5% of theirs. In narrower gaps those were 1.3%, 7% and 27%, the last mostly in a few cases. Cross-sections typically moved under twofold, but at worst by over 10⁵ (in Ge). By the later, fuller set of those repeats, about one in nine distances between the minima, and one in seven Huang–Rhys factors, moved by 10% or more. Searching 26 crossings in all coordinates changed their barriers by about 20% of their mean, and lowered 5 by over 0.1 eV. In a small cell, VASP's HSE06 repeated 172 sums of the two relaxation energies to 0.3% of their mean in the wider gaps, and to 0.5% in the narrower. In one more it ended in another electronic state, and was 55% higher. A barrier that rests on an extended curve is rough. Searching 61 defects again, with three times the random moves, found a lower state at 7 of their 183 stable charges (4%).", "definitions": "Q is the mass-weighted distance along the straight line from the higher charge's minimum (x = 0) to the lower's (x = 1). A charge's relaxation energy is its energy at the other's structure above its own minimum. Its phonon energy is from the cell's curvature along Q about that minimum, and its Huang–Rhys factor counts the phonons in its relaxation. A barrier on the curves is the least classical energy at which the two states meet, with the carrier at its band's edge. Tunnelling or a crossing off the line can make a real activation energy far lower, and a repulsive centre's field adds to it. Marcus's is (released − λ)²/4λ, for the mean relaxation energy λ, where the two are within twofold. A capture is inverted if it releases more than the final charge's relaxation energy. Light's energies are vertical ones, between the level and that band's edge. They're given where they lie in the gap and both charges keep the carrier on the defect, and don't show that it glows. A width is at half height, for a Gaussian. It takes one vibration along the line for all those in the cell, and so is narrower than they would give wherever soft and stiff ones both take part. A cross-section is for direct capture by many phonons alone, into one final structure, and is the coefficient over √(3kT/m), with the density-of-states mass. It leaves out capture through excited or hydrogen-like states, other vibrations, Auger capture and light, so a real one can be far larger. The carrier is taken to be in its band, though many oxides trap holes by themselves. A host's atom between the sites, with an empty site beside it, has sometimes just swung aside by about 1 Å, with its bonds whole. A small v is a vacancy.", "notes_with_values_in_HSE06_unless_they_name_another_method": ["In this host HSE06 traps a hole with no defect, about 0.35 eV from its band's edge. So a defect binds one only by as much as its level is deeper than that.", "Some of these results are doubtful; see the notes after them."], "band_gap_eV": {"HSE06": 5.62, "DD-r²SCAN": 6.33, "HISS": 6.49, "r²SCAN": 4.47}, "level_above_valence_band_eV": {"HSE06": 3.3, "DD-r²SCAN": 3.54, "HISS": 3.73, "r²SCAN": 2.62}, "distance_between_the_minima_u½Å": {"HSE06": 1.6, "DD-r²SCAN": 1.61, "HISS": 1.58, "r²SCAN": 1.53}, "longest_move_of_an_atom_Å": {"HSE06": 0.12, "DD-r²SCAN": 0.13, "HISS": 0.13, "r²SCAN": 0.11}, "part_of_each_relaxation_energy_from_ions_beyond_the_cell_eV": 0.29, "states": [{"charge": 2, "net_spin_μB": 1, "structure_in_HSE06": "One H lies between the sites, with 1 O at 0.97 Å. One W lies on a 7-fold site of Hf, with 7 O at 1.94 to 2.26 Å. Those two atoms are 2.76 Å apart.", "relaxation_energy_eV": {"HSE06": 0.93, "DD-r²SCAN": 0.97, "HISS": 1.02, "r²SCAN": 0.85}, "phonon_energy_meV": {"HSE06": 47, "DD-r²SCAN": 48, "HISS": 51, "r²SCAN": 46}, "Huang_Rhys_factor": {"HSE06": 17.0, "DD-r²SCAN": 18.0, "HISS": 18.0, "r²SCAN": 16.0}}, {"charge": 1, "net_spin_μB": 2, "structure_in_HSE06": "One H lies between the sites, with 1 O at 0.97 Å. One W lies on a 7-fold site of Hf, with 7 O at 2.02 to 2.29 Å. Those two atoms are 2.75 Å apart.", "relaxation_energy_eV": {"HSE06": 0.94, "DD-r²SCAN": 0.98, "HISS": 1.03, "r²SCAN": 0.84}, "phonon_energy_meV": {"HSE06": 46, "DD-r²SCAN": 47, "HISS": 49, "r²SCAN": 45}, "Huang_Rhys_factor": {"HSE06": 18.0, "DD-r²SCAN": 18.0, "HISS": 19.0, "r²SCAN": 16.0}}], "electron_capture": {"reaction": "W_Hf–H_i(+2) + e⁻ → W_Hf–H_i(+1)", "centre": "attractive", "energy_released_eV": {"HSE06": 2.32, "DD-r²SCAN": 2.79, "HISS": 2.77, "r²SCAN": 1.85}, "barrier_rests_on_an_extended_curve_in": "r²SCAN", "Marcus's_barrier_eV": {"HSE06": 0.51, "DD-r²SCAN": 0.85, "HISS": 0.74, "r²SCAN": 0.3}, "emitted_light_eV": {"HSE06": 1.38, "DD-r²SCAN": 1.81, "HISS": 1.74, "r²SCAN": 1.01}, "its_width_at_0_K_eV": {"HSE06": 0.54, "DD-r²SCAN": 0.56, "HISS": 0.58, "r²SCAN": 0.51}, "absorbed_light_that_frees_the_carrier_eV": {"HSE06": 3.25, "DD-r²SCAN": 3.75, "HISS": 3.79, "r²SCAN": 2.7}, "doubts_on_the_cross_section": "An attractive centre often captures much faster through its hydrogen-like states.", "direct_multiphonon_cross_section_at_300_K_cm²": {"HSE06": 6.1e-19, "DD-r²SCAN": 1.6e-21, "HISS": 1.4e-20, "r²SCAN": 2.9e-17}, "its_range_among_the_hybrids_in_decades": 2.6, "in_HSE06": {"coupling_eV_per_u½Å": 0.012, "coupling_taken_at": "W_Hf–H_i(+1)", "Sommerfeld_factor_at_300_K": 18.0, "coefficient_at_300_K_cm³_per_s": 5.3e-12, "cross_section_cm²": {"150 K": 3.5e-19, "450 K": 1.8e-18}, "its_activation_energy_near_300_K_eV": 0.05}}, "hole_capture": {"reaction": "W_Hf–H_i(+1) + h⁺ → W_Hf–H_i(+2)", "centre": "repulsive", "energy_released_eV": {"HSE06": 3.3, "DD-r²SCAN": 3.54, "HISS": 3.73, "r²SCAN": 2.62}, "barrier_rests_on_an_extended_curve_in": "HSE06, DD-r²SCAN and HISS", "Marcus's_barrier_eV": {"HSE06": 1.5, "DD-r²SCAN": 1.7, "HISS": 1.78, "r²SCAN": 0.93}, "emitted_light_eV": {"HSE06": 2.37, "DD-r²SCAN": 2.58, "HISS": 2.71, "r²SCAN": 1.77}, "its_width_at_0_K_eV": {"HSE06": 0.54, "DD-r²SCAN": 0.55, "HISS": 0.57, "r²SCAN": 0.52}, "absorbed_light_that_frees_the_carrier_eV": {"HSE06": 4.24, "DD-r²SCAN": 4.52, "HISS": 4.76, "r²SCAN": 3.46}, "doubts_on_the_cross_section": "In HSE06 the capture releases over three times its relaxation energy, where one vibration gives far too little, and other routes usually take over. The coupling along the line is very weak, as it is where symmetry forbids it, so other vibrations, or a band just past the edge, may carry the capture.", "direct_multiphonon_cross_section_at_300_K_cm²": {"HSE06": "under 1e-24", "DD-r²SCAN": "under 1e-24", "HISS": "under 1e-24", "r²SCAN": "under 1e-24"}, "in_HSE06": {"coupling_eV_per_u½Å": 0.0024, "coupling_taken_at": "W_Hf–H_i(+2)", "Sommerfeld_factor_at_300_K": 0.016}}, "agreement_between_methods": {"the_level_lies": {"in the gap's upper half": "HSE06, DD-r²SCAN, HISS and r²SCAN"}, "the_lower_barrier_on_the_curves_is": {"the electron's": "HSE06, DD-r²SCAN, HISS and r²SCAN"}, "the_electron's_capture_is": {"inverted": "HSE06, DD-r²SCAN, HISS and r²SCAN"}, "the_hole's_capture_is": {"inverted": "HSE06, DD-r²SCAN, HISS and r²SCAN"}, "range_of_λ_among_the_hybrids_as_percent_of_its_mean": 9}, "atoms_in_HSE06": {"orbital_that_takes_the_carrier": "By Löwdin's projections at x = 0.5 and one k-point, which can make like atoms differ, it has 70% on W1 (mostly d), and 1% on the half of the atoms that is furthest from the defect.", "bonds_and_near_distances_that_change_most_Å_from_+2_to_+1": ["Hf2–O5 2.397 → 2.274", "O4–W1 1.943 → 2.054", "O4–Hf1 2.258 → 2.158", "O5–W1 1.990 → 2.078", "O6–W1 2.026 → 2.105", "O3–W1 1.941 → 2.020"], "columns": "atom | place at x = 0, in Å from the defect's middle | move to x = 1, in Å | moments at x = 0 and 1, in μB | Bader charges likewise", "nearest_atoms": ["W1 | 1.36 -0.20 0.17 | 0.00 -0.04 0.02 | 0.75 1.52 | 2.90 2.50", "H1 | -1.36 0.20 -0.17 | 0.02 0.01 0.01 | 0.00 0.00 | 0.59 0.59", "O1 | -2.10 0.75 -0.46 | 0.00 -0.01 0.01 | 0.00 0.00 | -1.33 -1.33", "O2 | -0.28 -1.13 -1.07 | -0.01 -0.03 -0.04 | 0.01 0.02 | -1.35 -1.36", "O3 | 1.79 0.72 1.82 | 0.05 0.07 0.04 | 0.00 0.03 | -1.28 -1.32", "O4 | 0.44 1.37 -0.53 | -0.03 0.08 0.01 | 0.05 0.06 | -1.30 -1.34", "O5 | 2.25 -1.47 -1.07 | 0.08 -0.09 -0.01 | 0.02 0.04 | -1.30 -1.34", "O6 | 2.98 0.78 -0.54 | 0.02 0.03 -0.06 | 0.03 0.05 | -1.31 -1.34", "O7 | -0.02 -1.14 1.39 | -0.06 -0.02 0.01 | 0.03 0.05 | -1.34 -1.36", "O8 | 2.54 -1.57 1.39 | -0.01 -0.01 0.01 | 0.02 0.03 | -1.35 -1.35", "Zr1 | -1.64 -0.27 -2.51 | 0.01 -0.01 0.00 | 0.00 0.01 | 2.73 2.72", "Hf1 | -1.29 2.61 0.22 | 0.03 0.00 -0.01 | 0.01 0.01 | 2.78 2.77", "O9 | -2.91 -1.54 -1.13 | 0.00 0.00 0.00 | 0.00 0.00 | -1.39 -1.39", "O10 | -0.81 1.50 1.97 | -0.01 0.00 0.02 | 0.00 0.00 | -1.36 -1.36", "Hf2 | 3.96 -2.60 0.17 | -0.01 0.02 -0.02 | 0.00 0.01 | 2.79 2.78"]}, "curves_in_HSE06": {"columns": "x | Q in u½Å | the cell's energy in eV above its own minimum, of W_Hf–H_i(+2) | of W_Hf–H_i(+1). Brackets mark a point that the curve leaves out, as one charge's electrons are changing their state there or before it, and a dash one that wasn't obtained.", "points": ["-1.86 | -2.98 | 2.609 | –", "-1.39 | -2.22 | 1.411 | (3.422)", "-0.92 | -1.48 | 0.610 | 2.399", "-0.46 | -0.73 | 0.146 | 1.390", "0.00 | 0.00 | 0.000 | 0.653", "0.25 | 0.40 | 0.042 | 0.367", "0.50 | 0.80 | 0.165 | 0.163", "0.75 | 1.20 | 0.368 | 0.041", "1.00 | 1.60 | 0.647 | 0.000", "1.46 | 2.34 | 1.364 | 0.139", "1.97 | 3.14 | (2.393) | 0.599", "2.48 | 3.96 | – | 1.401", "3.01 | 4.82 | – | 2.603"]}, "host_crystal": {"primitive_cell_Å": ["0.0000 5.0511 0.0000", "-0.0077 0.0000 5.0781", "5.2654 0.0000 -0.0080"], "supercell_matrix": [[-2, 1, -1], [1, -2, -1], [-1, -2, 1]], "nearest_image_Å": 12.5, "means_over_directions_in_r²SCAN": {"optical_permittivity": 4.88, "static_permittivity": 23.6, "mean_longitudinal_optical_phonon_meV": 83}, "masses_of_one_band_and_valley_in_HSE06": {"electron": {"density_of_states": 1.8, "harmonic_mean": 1.8}, "hole": {"density_of_states": 2.5, "harmonic_mean": 1.7}}}, "notes_on_the_results": {"notes_with_values_in_HSE06_unless_they_name_another_method": ["This W_Hf–H_i(+1) lies 0.08 eV above the lowest that was found at that charge, and so is metastable. The level between the two charges' lowest states is at 3.23 eV from the valence band's edge.", "In the search for starts this pair at +2 lay above its separated parts at every Fermi level, so there it isn't bound, and would last only while they can't move."]}, "run_times": ["HSE06 relaxation and search for lower electronic states in our DFT code, 4 runs (145 atoms): 37 to 53 s each on one H100.", "HSE06 in our DFT code: both charges' relaxations, the points of both curves, and the searches for lower electronic states (145 atoms): 328 s on one H100.", "HSE06 relaxation of the perfect supercell, and band edges in the primitive cell, in our DFT code (144 atoms): 24 s on one H200.", "HSE06 electron–phonon couplings with the band edges in our DFT code (145 atoms): 201 s on one H100.", "DD-r²SCAN in our DFT code: both charges' relaxations, the points of both curves, and the searches for lower electronic states (145 atoms): 354 s on one H100.", "DD-r²SCAN relaxation of the perfect supercell, and band edges in the primitive cell, in our DFT code (144 atoms): 24 s on one H200.", "HISS in our DFT code: both charges' relaxations, the points of both curves, and the searches for lower electronic states (145 atoms): 557 s on one H100.", "HISS relaxation of the perfect supercell, and band edges in the primitive cell, in our DFT code (144 atoms): 34 s on one H200.", "r²SCAN in our DFT code: both charges' relaxations, the points of both curves, and the searches for lower electronic states (145 atoms): 1,297 s on 32 vCPUs (Intel Xeon 6975P-C).", "r²SCAN relaxation of the perfect supercell, and band edges in the primitive cell, in our DFT code (144 atoms): 17 s on 32 vCPUs (AMD EPYC)."]}